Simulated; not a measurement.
{"formula": "SiO2", "space_group": "C2/m", "property": "electric field gradients and quadrupole couplings", "method": {"name": "r²SCAN", "program": "dft", "known_error": "In our tests on 74 crystals, 83 quadrupole couplings of various elements lay typically 10% from the measured ones, and within 25% four times in five, though small ones can be far off."}, "notes": ["The gradients are for atoms at rest. Vzz is the tensor's principal value of largest size. A coupling is the size of eQVzz/h, for the isotope's tabulated quadrupole moment Q (Stone, IAEA, INDC(NDS)-0833, 2021). A site's number counts its element's sites in the structure's order.", "The remaining notes are on the crystal's structure and ground state.", "The gap in r²SCAN is typically 20 to 30% too narrow, by our tests."], "caution": "Some of these results are doubtful; see the notes after them.", "structure": {"cell": {"a": 14.087, "b": 13.651, "c": 7.443, "beta": 102.4}, "sites": [["Si", "8j", 0.0998, 0.1134, 0.4487], ["Si", "8j", 0.1112, 0.2239, 0.0824], ["Si", "8j", 0.2288, 0.1124, 0.8429], ["O", "4g", 0, 0.2534, 0], ["O", "4h", 0, 0.1506, 0.5], ["O", "4i", 0.0883, 0, 0.3844], ["O", "4i", 0.2583, 0, 0.8904], ["O", "8j", 0.1236, 0.1793, 0.2859], ["O", "8j", 0.1448, 0.1437, 0.9493], ["O", "8j", 0.1763, 0.3211, 0.0906], ["O", "8j", 0.1886, 0.125, 0.6243]], "relaxed_in": "r²SCAN", "starting_structure": "a calculated one from the Materials Project"}, "values": {"sites": {"Si1": {"Vzz_1e21_V_per_m2": -0.64, "asymmetry": 0.73}, "Si2": {"Vzz_1e21_V_per_m2": -0.56, "asymmetry": 0.88}, "Si3": {"Vzz_1e21_V_per_m2": -0.75, "asymmetry": 0.13}, "O1": {"Vzz_1e21_V_per_m2": 9.49, "asymmetry": 0.15, "Vzz_axis": "at 15° to its shortest bond (to Si)", "isotope": "17O", "quadrupole_coupling_size_MHz": 5.88, "highest_NQR_line_MHz": 1.75}, "O2": {"Vzz_1e21_V_per_m2": 9.07, "asymmetry": 0.14, "Vzz_axis": "at 18° to its shortest bond (to Si)", "isotope": "17O", "quadrupole_coupling_size_MHz": 5.61, "highest_NQR_line_MHz": 1.68}, "O3": {"Vzz_1e21_V_per_m2": 9.1, "asymmetry": 0.18, "Vzz_axis": "along b", "isotope": "17O", "quadrupole_coupling_size_MHz": 5.63, "highest_NQR_line_MHz": 1.68}, "O4": {"Vzz_1e21_V_per_m2": 9.19, "asymmetry": 0.22, "Vzz_axis": "along b", "isotope": "17O", "quadrupole_coupling_size_MHz": 5.69, "highest_NQR_line_MHz": 1.69}, "O5": {"Vzz_1e21_V_per_m2": 9.79, "asymmetry": 0.09, "Vzz_axis": "towards a neighbouring Si", "isotope": "17O", "quadrupole_coupling_size_MHz": 6.06, "highest_NQR_line_MHz": 1.81}, "O6": {"Vzz_1e21_V_per_m2": 9.08, "asymmetry": 0.2, "Vzz_axis": "at 17° to its shortest bond (to Si)", "isotope": "17O", "quadrupole_coupling_size_MHz": 5.62, "highest_NQR_line_MHz": 1.67}, "O7": {"Vzz_1e21_V_per_m2": 9.65, "asymmetry": 0.07, "Vzz_axis": "at 12° to its shortest bond (to Si)", "isotope": "17O", "quadrupole_coupling_size_MHz": 5.97, "highest_NQR_line_MHz": 1.79}, "O8": {"Vzz_1e21_V_per_m2": 9.26, "asymmetry": 0.17, "Vzz_axis": "at 16° to its shortest bond (to Si)", "isotope": "17O", "quadrupole_coupling_size_MHz": 5.73, "highest_NQR_line_MHz": 1.71}}}, "ground_state": {"method": "r²SCAN", "program": "dft", "energy_above_hull_meV_per_atom": 17, "magnetic_order": "none"}, "notes_on_the_results": {"notes": ["By Löwdin's projections, O1's p orbital along the axis of Vzz holds 1.59 electrons, and the two across it 1.82 each on average; O5's p orbital along the axis of Vzz holds 1.59 electrons, and the two across it 1.82 each on average; O7's p orbital along the axis of Vzz holds 1.59 electrons, and the two across it 1.82 each on average. These counts move charge from anions to cations, so they compare only between sites with like neighbours, and to about 0.03 electron. In our tests such counts followed large changes of a gradient, but not always those of about 10%.", "Where the asymmetry is near 1, Vzz's sign and axis say little.", "The remaining notes are on the crystal's structure and ground state.", "The crystal lies 17 meV per atom above another structure of this formula, a measured one (COD 9005017) in space group P3_221."]}, "run_times": {"this_property": ["r²SCAN single point with electric field gradients (36 atoms, 75 k-points): 13 s on 16 vCPUs (AMD EPYC).", "r²SCAN single point (36 atoms, 75 k-points): 19 s on 16 vCPUs (AMD EPYC).", "Together these used 8.5 vCPU-minutes."]}}